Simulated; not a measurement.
{"material": "amorphous SiO₂/largely crystalline HfO₂ with an oxide layer of 75% Ge and 25% Th", "family": "dipole layers between amorphous silica and largely crystalline hafnia", "design": {"dopant": "Ge", "codopant": "Th", "share": 25}, "added_cations_1e14_per_cm2": {"Ge": 5.44, "Th": 1.81}, "method": "Learned potentials made this structure. NEP89 quenched the two films, and PET-MAD relaxed them, and then, with every mass set to 25 u, melted the middle of the stack at 5000 K, held it at 3200 K for 4.5 ps, cooled it to 1400 K in 9 ps and then to 100 K, and relaxed it. r²SCAN at 500 eV (PAW, Γ point, dipole correction) then relaxed it for up to 12 steps, towards 0.12 eV/Å. Atoms tagged 0 stayed where the potentials put them, and those tagged 2 moved as one body. The undoped stacks' and crystalline oxides' values were calculated beforehand in the DFT code, with the same PAW files. A threshold shift is the vacuum step of a blank, which is the same stack with a layer of HfO₂, less this stack's.", "check_against_measurements": "This method missed its check: for six elements, differences between mean shifts were 0.32 V off, where 0.25 was allowed and predicting no change gives 0.44. That supports a large change's direction, and not its size. The other quantities are unchecked. No measured shift was compared for Ge. No measured shift was compared for Th.", "limits": "There is no silicon channel, gate metal or fixed charge, and the layer was put at the interface by hand. The potentials have no explicit long-range electrostatics. PET-MAD's energies favour large dipoles more than r²SCAN's do, so it probably exaggerates differences between layers. The slab's free faces can set its gap. The melt's height is fixed by an assumed volume for each oxide, which the added thickness mostly repeats.", "note": "This is one small glass. Its step scatters from glass to glass by 0.6 to 1.2 V, depending on the layer, so only the mean of many is a prediction. A state's shares are as the DFT code divides it among the atoms, and another division would give other shares.", "zero_of_the_shifts": "The blank only adds HfO₂ to HfO₂, which should shift nothing, yet its vacuum step lies 0.26 ± 0.05 V from that of the stack with no layer, for an unknown cause. So the zero of these shifts is unsure by about that much, and those from the blank were mostly more negative than the measured ones. This layer's mean shift is negative from the blank and positive from the stack with no layer, so the calculation doesn't show which way it moves a threshold.", "threshold_shift_of_all_cells_V": {"mean": -0.106, "standard_error": 0.07, "cells": 124, "mean_from_the_stack_with_no_layer": 0.166}, "r2SCAN": {"vacuum_step_hafnia_less_silica_eV": -0.582, "slab_gap_eV": 4.063, "highest_filled_state_shares": {"O": 0.96, "Si": 0.0, "Hf": 0.04, "Th": 0.0, "Ge": 0.0}, "lowest_empty_state_shares": {"O": 0.64, "Si": 0.06, "Hf": 0.05, "Th": 0.05, "Ge": 0.21}, "threshold_shift_V": -0.833, "largest_force_left_eV_per_angstrom": 0.107, "dopants": {"Ge": {"effective_coordination_number": 4.18, "oxygen_bond_angstrom": 1.772, "share_of_its_oxygens_on_Si": 0.33, "share_of_its_oxygens_on_Hf": 0.43}, "Th": {"effective_coordination_number": 5.07, "oxygen_bond_angstrom": 2.327, "share_of_its_oxygens_on_Si": 0.4, "share_of_its_oxygens_on_Hf": 0.5}}, "Si_O_Si_bridges": 40, "oxygens_on_one_Si": 16, "O_O_bonds": 0}, "structure_from_the_learned_potentials": {"cell_angstrom": [10.5, 10.5, 29.0], "elements": "O O O O O Si Si O Si Si Si O Si Si O O O Si O Si Si O O Si Si Si O O O O O Si O O O O O O O O Si O O O Si O O O O O O O O Si O O O Si Si O Si Si Si O Si O Si O O O O O Hf O O O Hf O Hf O O O O O O O Hf O O O Hf Hf O O O O Hf O O O O O O Hf Hf O Hf O Hf O O Hf O O Hf Hf O O Hf O Hf O Hf O Hf O Hf O O Hf O Hf O O Hf O O O O O O O Hf Hf O O O Th O Ge Th O O O O O O O O O O Ge O Ge O Ge Ge Ge", "tags": "101011000000111100101101001100010011001110100001010111001011010010110110211222221212112212212221212111111112222111222112211211122212121221211211111111111111111111111111", "positions_angstrom": [[9.425, 7.384, 10.247], [6.463, 9.793, 5.117], [8.118, 5.912, 12.189], [7.145, 3.904, 5.498], [7.007, 8.832, 18.569], [9.21, 0.843, 8.806], [5.062, 9.721, 5.955], [4.737, 3.018, 6.041], [2.286, 0.317, 6.035], [1.471, 7.931, 7.304], [6.609, 5.971, 8.39], [3.157, 4.156, 7.771], [1.946, 2.188, 11.532], [8.497, 6.115, 10.637], [1.107, 8.179, 8.91], [0.414, 1.714, 11.732], [5.326, 6.929, 8.016], [5.747, 4.28, 6.233], [4.703, 7.054, 10.604], [3.699, 2.698, 7.231], [10.462, 8.615, 9.97], [4.975, 1.678, 11.148], [3.79, 0.089, 5.399], [5.58, 5.009, 14.823], [8.681, 3.822, 6.066], [6.807, 9.943, 8.384], [9.69, 9.981, 9.526], [4.587, 9.525, 11.388], [4.597, 8.189, 5.845], [6.177, 4.528, 7.784], [0.676, 4.201, 8.41], [5.226, 2.736, 9.89], [8.748, 3.639, 7.686], [8.982, 10.395, 5.178], [2.52, 5.63, 9.841], [7.032, 6.067, 9.922], [1.889, 9.407, 6.746], [8.011, 6.479, 7.669], [9.634, 2.212, 9.58], [7.584, 0.803, 8.781], [2.151, 4.256, 9.064], [4.516, 2.015, 8.45], [6.611, 3.998, 14.054], [9.978, 0.842, 7.394], [9.97, 1.032, 5.778], [5.452, 10.163, 7.494], [8.366, 7.775, 5.355], [2.144, 2.998, 10.135], [2.732, 6.909, 7.051], [0.506, 9.141, 11.437], [0.962, 0.732, 5.17], [4.021, 4.562, 14.73], [5.178, 9.674, 16.03], [4.219, 0.472, 11.956], [9.45, 2.54, 5.419], [2.49, 1.681, 6.908], [3.471, 5.626, 12.301], [7.912, 9.303, 5.696], [5.631, 8.376, 10.929], [6.438, 8.998, 9.639], [9.066, 6.73, 6.41], [3.485, 2.545, 16.997], [4.341, 6.862, 6.706], [4.889, 5.607, 5.801], [3.892, 5.662, 10.749], [9.337, 5.275, 5.728], [9.718, 3.719, 8.954], [6.796, 3.025, 10.213], [0.046, 7.358, 6.74], [4.597, 4.242, 10.277], [9.224, 4.71, 10.152], [7.828, 9.237, 7.33], [9.605, 9.36, 22.343], [9.476, 7.53, 18.149], [4.477, 0.538, 13.56], [0.217, 0.61, 22.064], [6.936, 7.609, 23.434], [5.785, 2.359, 23.873], [4.345, 2.358, 22.354], [2.977, 9.351, 23.816], [5.853, 6.504, 14.294], [0.532, 5.86, 23.879], [1.357, 5.259, 14.191], [5.785, 5.863, 23.873], [1.525, 10.065, 19.186], [9.343, 2.39, 20.207], [6.937, 4.11, 23.439], [2.975, 5.854, 23.827], [4.592, 7.022, 18.059], [0.218, 4.108, 22.067], [9.602, 2.36, 22.346], [8.204, 7.766, 19.649], [2.94, 0.608, 21.868], [5.465, 4.108, 22.057], [2.976, 2.35, 23.832], [9.551, 5.791, 20.112], [9.603, 5.86, 22.342], [7.833, 7.531, 16.028], [0.533, 2.357, 23.883], [3.81, 3.828, 17.991], [4.092, 2.426, 20.282], [8.966, 3.596, 17.843], [10.153, 10.433, 13.862], [0.498, 6.176, 18.636], [5.439, 5.267, 18.432], [1.972, 5.942, 19.95], [7.51, 7.295, 13.702], [5.466, 7.606, 22.048], [4.348, 5.856, 22.353], [2.942, 7.596, 21.868], [8.224, 2.363, 23.811], [3.356, 7.464, 19.508], [1.555, 2.049, 19.977], [2.552, 10.265, 15.679], [1.685, 7.605, 23.453], [1.683, 4.105, 23.459], [8.193, 4.11, 21.854], [0.061, 5.794, 16.666], [0.301, 2.993, 17.062], [8.192, 0.614, 21.854], [6.934, 0.61, 23.437], [6.578, 3.457, 18.669], [10.419, 0.739, 19.675], [8.224, 9.36, 23.804], [8.212, 4.076, 19.65], [2.107, 2.848, 16.218], [3.17, 0.672, 19.783], [2.94, 4.097, 21.875], [0.534, 9.357, 23.88], [4.35, 9.356, 22.345], [7.569, 9.324, 14.396], [1.685, 0.606, 23.455], [9.469, 9.453, 20.197], [0.221, 7.61, 22.059], [2.64, 3.902, 19.827], [5.785, 9.36, 23.867], [8.225, 5.863, 23.806], [4.341, 5.573, 20.162], [8.195, 7.607, 21.852], [9.71, 3.496, 15.429], [3.323, 1.189, 17.876], [5.463, 0.61, 22.052], [6.972, 9.328, 16.665], [1.344, 9.639, 17.131], [7.644, 0.674, 16.763], [1.036, 4.166, 18.498], [4.034, 9.323, 20.154], [7.82, 3.159, 12.195], [0.098, 1.002, 17.606], [10.177, 4.792, 14.297], [7.322, 2.786, 16.379], [5.99, 4.817, 16.399], [6.71, 8.135, 12.085], [4.662, 2.0, 15.93], [9.341, 6.373, 14.482], [8.546, 0.512, 11.99], [9.689, 3.926, 12.866], [7.708, 1.748, 14.182], [7.131, 5.948, 19.336], [2.669, 0.74, 11.578], [2.484, 3.028, 12.801], [8.388, 0.211, 13.799], [0.011, 8.69, 16.067], [10.341, 0.119, 12.111], [1.841, 7.797, 18.103], [2.791, 4.587, 13.51], [9.569, 7.205, 16.251], [4.155, 0.34, 15.283]]}, "structure_after_r2SCAN": {"cell_angstrom": [10.5, 10.5, 29.0], "elements": "O O O O O Si Si O Si Si Si O Si Si O O O Si O Si Si O O Si Si Si O O O O O Si O O O O O O O O Si O O O Si O O O O O O O O Si O O O Si Si O Si Si Si O Si O Si O O O O O Hf O O O Hf O Hf O O O O O O O Hf O O O Hf Hf O O O O Hf O O O O O O Hf Hf O Hf O Hf O O Hf O O Hf Hf O O Hf O Hf O Hf O Hf O Hf O O Hf O Hf O O Hf O O O O O O O Hf Hf O O O Th O Ge Th O O O O O O O O O O Ge O Ge O Ge Ge Ge", "tags": "101011000000111100101101001100010011001110100001010111001011010010110110211222221212112212212221212111111112222111222112211211122212121221211211111111111111111111111111", "positions_angstrom": [[9.448, 7.348, 10.218], [6.463, 9.793, 5.117], [8.135, 5.83, 12.127], [7.145, 3.904, 5.498], [7.1, 8.465, 18.452], [9.24, 0.802, 8.819], [5.062, 9.721, 5.955], [4.737, 3.018, 6.041], [2.286, 0.317, 6.035], [1.471, 7.931, 7.304], [6.609, 5.971, 8.39], [3.157, 4.156, 7.771], [1.944, 2.1, 11.46], [8.522, 6.075, 10.601], [1.146, 8.14, 8.906], [0.412, 1.633, 11.712], [5.326, 6.929, 8.016], [5.747, 4.28, 6.233], [4.714, 6.968, 10.552], [3.699, 2.698, 7.231], [10.503, 8.566, 9.967], [4.949, 1.596, 11.088], [3.79, 0.089, 5.399], [5.664, 4.76, 14.692], [8.681, 3.822, 6.066], [6.807, 9.943, 8.384], [9.766, 9.944, 9.502], [4.537, 9.437, 11.185], [4.597, 8.189, 5.845], [6.177, 4.528, 7.784], [0.676, 4.201, 8.41], [5.238, 2.695, 9.889], [8.748, 3.639, 7.686], [8.982, 10.395, 5.178], [2.5, 5.573, 9.88], [7.05, 6.055, 9.908], [1.889, 9.407, 6.746], [8.011, 6.479, 7.669], [9.649, 2.189, 9.578], [7.614, 0.775, 8.804], [2.151, 4.222, 9.066], [4.516, 2.015, 8.45], [6.71, 3.82, 13.869], [9.978, 0.842, 7.394], [9.97, 1.032, 5.778], [5.452, 10.163, 7.494], [8.366, 7.775, 5.355], [2.116, 2.917, 10.067], [2.732, 6.909, 7.051], [0.59, 9.04, 11.424], [0.962, 0.732, 5.17], [4.127, 4.25, 14.633], [5.26, 9.324, 15.824], [4.191, 0.354, 11.819], [9.45, 2.54, 5.419], [2.49, 1.681, 6.908], [3.53, 5.546, 12.313], [7.912, 9.303, 5.696], [5.631, 8.297, 10.865], [6.484, 8.94, 9.604], [9.066, 6.73, 6.41], [3.575, 2.136, 16.787], [4.341, 6.862, 6.706], [4.889, 5.607, 5.801], [3.897, 5.596, 10.752], [9.337, 5.275, 5.728], [9.732, 3.69, 8.938], [6.804, 2.973, 10.196], [0.046, 7.358, 6.74], [4.58, 4.183, 10.248], [9.24, 4.67, 10.13], [7.828, 9.237, 7.33], [9.714, 8.844, 22.102], [9.535, 7.013, 17.935], [4.483, 0.305, 13.407], [0.327, 0.095, 21.823], [7.046, 7.094, 23.194], [5.894, 1.844, 23.633], [4.455, 1.843, 22.113], [3.086, 8.836, 23.575], [5.85, 6.276, 14.2], [0.642, 5.345, 23.639], [1.465, 5.096, 14.195], [5.895, 5.348, 23.633], [1.662, 9.559, 18.977], [9.454, 1.875, 19.966], [7.046, 3.595, 23.199], [3.085, 5.339, 23.587], [4.657, 6.594, 17.877], [0.328, 3.593, 21.826], [9.712, 1.845, 22.105], [8.279, 7.311, 19.442], [3.049, 0.093, 21.628], [5.575, 3.593, 21.817], [3.086, 1.835, 23.592], [9.678, 5.255, 19.864], [9.713, 5.345, 22.102], [7.792, 7.22, 15.925], [0.643, 1.842, 23.642], [3.908, 3.4, 17.783], [4.202, 1.936, 20.038], [9.103, 3.133, 17.651], [10.244, 10.387, 13.885], [0.579, 5.642, 18.35], [5.536, 4.863, 18.266], [2.015, 5.427, 19.702], [7.497, 7.104, 13.618], [5.576, 7.091, 21.807], [4.457, 5.341, 22.112], [3.052, 7.081, 21.627], [8.333, 1.848, 23.571], [3.382, 6.985, 19.3], [1.663, 1.562, 19.75], [2.622, 9.842, 15.459], [1.794, 7.09, 23.212], [1.793, 3.59, 23.218], [8.302, 3.594, 21.614], [-0.015, 5.366, 16.324], [0.394, 2.428, 16.818], [8.302, 0.099, 21.614], [7.043, 0.095, 23.196], [6.685, 3.042, 18.452], [10.536, 0.225, 19.478], [8.334, 8.845, 23.563], [8.336, 3.598, 19.446], [2.207, 2.389, 15.977], [3.302, 0.179, 19.551], [3.05, 3.582, 21.634], [0.644, 8.842, 23.64], [4.459, 8.841, 22.105], [7.738, 9.076, 14.347], [1.795, 0.091, 23.214], [9.605, 8.93, 19.969], [0.33, 7.095, 21.818], [2.721, 3.4, 19.593], [5.895, 8.844, 23.626], [8.334, 5.348, 23.566], [4.4, 5.109, 19.954], [8.304, 7.092, 21.611], [9.849, 3.062, 15.234], [3.409, 0.764, 17.651], [5.573, 0.095, 21.811], [7.024, 9.022, 16.557], [1.439, 9.191, 16.92], [7.745, 0.344, 16.613], [1.17, 3.672, 18.17], [4.136, 8.82, 19.921], [8.013, 3.033, 12.123], [0.212, 0.464, 17.405], [10.286, 4.615, 14.394], [7.382, 2.456, 16.226], [6.113, 4.507, 16.249], [6.654, 8.063, 12.068], [4.774, 1.62, 15.755], [9.353, 6.192, 14.332], [8.656, 0.238, 11.941], [9.794, 3.901, 12.848], [7.68, 1.509, 14.04], [7.227, 5.506, 19.164], [2.637, 0.636, 11.462], [2.548, 2.911, 12.7], [8.456, 0.007, 13.74], [0.029, 8.338, 15.901], [10.453, 0.007, 12.131], [1.875, 7.282, 17.86], [2.863, 4.436, 13.466], [9.544, 6.895, 16.068], [4.207, -0.019, 15.102]]}, "run_times": ["melt and quench of 2 cells with the learned potential PET-MAD, 64 runs (168 atoms): 2,076 to 5,942 s each on 4 vCPUs (AMD EPYC, Intel Xeon).", "r²SCAN relaxation, 127 runs (168 atoms): 163 to 1,431 s each on 16 vCPUs (AMD EPYC, Intel Xeon).", "HSE06 single point, 4 runs (168 atoms): 518 to 877 s each on 16 vCPUs (AMD EPYC, Intel Xeon)."]}